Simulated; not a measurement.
{"title": "Selective deposition: H₂ [hydrogen] on what Mo(NtBu)₂(NMe₂)₂ [bis(tert-butylimido)bis(dimethylamido)molybdenum] leaves on Si(100)-(2×1), with one H on each dimer atom", "notation": "A star marks what is bound to the surface. NtBu is tert-butylimido and NMe₂ is dimethylamido. Where an atom is called the face's, it may be the fragment's.", "series": [{"series": "Selective deposition: H₂ [hydrogen] on what Mo(NtBu)₂(NMe₂)₂ [bis(tert-butylimido)bis(dimethylamido)molybdenum] leaves on each surface", "what_changes": "the surface"}, {"series": "Selective deposition: H₂ [hydrogen] on what each precursor leaves on Si(100)-(2×1), with one H on each dimer atom", "what_changes": "the precursor"}, {"series": "Selective deposition: each co-reactant on what Mo(NtBu)₂(NMe₂)₂ [bis(tert-butylimido)bis(dimethylamido)molybdenum] leaves on Si(100)-(2×1), with one H on each dimer atom", "what_changes": "the co-reactant"}], "method": {"slab": "The slab was cut from the bulk crystal, with 7 atomic layers and an H-capped back. The lowest 2 layers and their H are held. Its pattern was then repeated in a wider cell. It carries the product of the fastest first reaction that was found, Si–H* + Mo(NtBu)₂(NMe₂)₂ → Si–Mo(NtBu)₂(NMe₂)* + HNMe₂. For this record DFT relaxed all but the 64 held atoms of the slab's 197 (MoSi₁₁₂C₁₀H₇₁N₃), in a periodic cell of 15.37 by 15.37 Å at 90° (2.36 nm²) that is 30 Å high.", "dft": "Plane-wave PAW DFT, with a cutoff of 510 eV (around which the plane waves fade out), a 2×2 mesh of k-points shifted from Γ by 0.5 and 0.5 of a step, Gaussian smearing of 0.01 eV and a dipole correction. Each gas is one molecule in a box, at the same cutoff. Structures were converged on r²SCAN+rVV10's own forces, to 0.03 eV/Å unless a doubt says otherwise, by our optimiser, in which a learned potential only chooses the next point. Each energy is then a single point with a search for lower electronic states, magnetic ones included. The values in HSE06-D3(BJ), optB88-vdW, rev-vdW-DF2 and ωB97M-V are such single points on r²SCAN+rVV10's structures, and not those methods' own minima or saddles.", "search_for_poses": "The bound state is the lowest unreacted one that the searches for reactions met, so only places near the reacting sites were tried.", "search_for_reactions": "The sorts of reaction were chosen by rule, from the molecule's groups and the face's sites. Each was searched with the potential PET-MAD (PET-MAD-S 1.6, learned from r²SCAN without spin), with D3(BJ) added, from many docked starts at a few sites of each kind, by climbing from half-made bonds and by driving them. A second search with a learned potential proposed further paths. DFT followed the likeliest paths of the likeliest sorts, going by their tops and by how firmly their products are held. A product is its own path's, and a lower one may lie at another site. A saddle has a negative curvature in DFT, and was followed down on both sides. No barrier was searched for between the gas, the bound state and a path's own start. A lower path, or another reaction altogether, may exist.", "warnings": "The optimiser's points go through the program's interface for dynamics, which can warn of a trajectory's energy whenever the search jumps to an unrelated structure. A real change of electronic state at a given structure shows against its single point, and is then listed as a doubt.", "states": "All of these are r²SCAN+rVV10's, unless a key names another method. An atom's number is its place in the cell, and a bonded neighbour is any atom within about 1.3 times the sum of the covalent radii, which at a saddle can be a mere contact. Energies count from the surface before the step, with any arriving gas far away. An imaginary wavenumber is from DFT's curvature along a direction that the optimiser's model gave, so its size is a lower limit. Bader's charges are left out where their basins were doubtful, and on a slab with covalent bonds between like atoms, where their signs can mislead. Löwdin's are on another scale, and are too positive by the electrons that their orbitals miss, as their mean shows. A slab's gap and edges are those of the whole thin slab at its k-points, surface states and underside included, so they aren't the material's own. Those points omit Γ, so they can overstate even the slab's gap, and serve only to compare states. Where a molecule has no bound empty level, its LUMO is a state of its box. The dipole is the whole cell's, and is positive where its positive end is on top. Lists of vibrations hold the other atoms still, and so can give a smaller imaginary one. Positions are those of the molecule and the atoms that hold it, with the vacuum along +z."}, "known_errors": ["This method's transition states missed our check against measurements: r²SCAN+rVV10 put 18 of 19, mostly of small molecules on silicon and metals, lower against the gas than experiments do, and was off by 0.38 eV on average (76% of their mean size, or 3.7 decades in a rate at 250 °C), and rev-vdW-DF2 by 0.30 eV (59%). A second check judged r²SCAN+rVV10's mean errors by pass marks that we fixed beforehand. Its measurements are mostly of small molecules, and its desorptions mostly of weakly bound ones, near 200 K. The 55 free-energy barriers to desorption from metals were 22% off, mostly too high, which passes, but is no better than guessing one value for all (rev-vdW-DF2 was 30% off, mostly too low, and misses). Without Au and Ag r²SCAN+rVV10's error is 32%, which would miss. The 31 on bare oxides and graphite were 18% off, which passes (rev-vdW-DF2 was 29% off, and misses). The 20 prefactors of desorption were 1.5 decades off, mostly too high, which only just passes, but is no better than guessing one value for all. The 16 free-energy barriers to a first reaction on metals were 26% off, mostly too low, which misses (rev-vdW-DF2 was 26% off, mostly too low, and misses). The 14 free-energy barriers to a layer's decomposition on metals were 51% off, mostly too high, which misses, and is no better than guessing one value for all (rev-vdW-DF2 was 50% off, and misses). The worst was four times too high, in a perfect layer that left its fragments no free site, and 3 more layers gave no value. The 10 chances that a precursor reacts at a collision were 4.2 decades off, too high in 8, which misses, and is no better than guessing one value for all (rev-vdW-DF2 was 4.0 decades off, too high in 8, and misses). About half of those references are our estimates from the dose that saturates a face, whereas the calculation is for its best site. The 12 chances that H₂ or CH₄ reacts at a collision with a metal were 1.6 decades off, too high in 12, which passes (rev-vdW-DF2 was 1.0 decades off, too high in 10, and passes). The 43 full layers' densities were 27% off, which misses. On metals the outcome was right for 42 of 43 molecules that react on heating, and 18 of 27 that leave whole, which misses. Another 5 of its slowest cases hadn't ended. No rate was checked for a precursor of Mo, Ru or Hf, on a native oxide, or for any precursor on a layer.", "In r²SCAN+rVV10, 39 bound states moved by 0.02 eV on average (1% of the binding), and by 0.2 eV at most. The tops of 34 fastest reactions moved by 0.11 eV (11% of the barrier): four were lower by 0.1 to 0.5 eV, and three were higher, the worst by 0.8 and 1.2 eV. Once a slower reaction's top fell by 0.5 eV, which made it the fastest. Both searches share their potentials and their rules for sites, so they can miss the same path.", "Outside the rates, energies are electronic ones, extrapolated to no smearing, with no zero-point, thermal or entropy terms and no spin–orbit coupling. They hold for this slab and coverage, and the slab's size wasn't varied for this case.", "The face is one ideal slab, without steps, defects or impurities other than any that its description names, and it carries one such molecule in each cell.", "These are calculated steps on ideal slabs, and no forecast of whether or where a film grows, even where the methods agree. A rule that we built on such steps called 22 of 50 published cases of selective deposition rightly (44%), where always saying “no selectivity” gets 25.", "Our H-terminated Si(100) is taken to keep all its H, but a dimer's loss of H₂ costs only 2.2 eV on average in r²SCAN+rVV10. So a hot face has some bare dimers, whose reactions are left out, and can outweigh those that are given."], "doubts": ["This is the flat monohydride, whereas a wafer that was last cleaned in HF is rougher and richer in H.", "The fragment is taken as given. By r²SCAN+rVV10 at 250 °C and 10 Pa it forms at 10^-1.8 s⁻¹ for each site. That first reaction has doubts of its own."], "binding": {"value": {"quantity": "adsorption energy, which is negative where it binds. With its sign turned it's the barrier to desorption, if none lies in the way of adsorption", "eV": {"r²SCAN+rVV10": -0.04, "HSE06-D3(BJ)": -0.06, "optB88-vdW": -0.05, "rev-vdW-DF2": -0.04, "ωB97M-V": -0.06}, "agreement": "The slab's 5 methods with dispersion agree on the sign, and span 0.02 eV, about a value near zero."}, "held_by": "no bond or hydrogen bond, going by distances", "shortest_distances_Å": {"its H to the face's H": 2.55}, "states": {"the surface alone": {"bonded_neighbours_Å": {"H172": "C164 1.09", "H195": "C191 1.09"}, "loewdin_charges_e": {"H172": 0.19, "H195": 0.21, "mean of all atoms": 0.04}, "gap_eV": {"r²SCAN+rVV10": 1.98, "HSE06-D3(BJ)": 2.41}, "band_edges_from_the_vacuum_eV": {"r²SCAN+rVV10": {"highest_filled": -4.83, "lowest_empty": -2.85}, "HSE06-D3(BJ)": {"highest_filled": -5.09, "lowest_empty": -2.68}}, "dipole_e_Å": 0.79}, "the free molecule": {"bonded_neighbours_Å": {"H198": "H199 0.74", "H199": "H198 0.74"}, "loewdin_charges_e": {"H198": 0.04, "H199": 0.04, "mean of all atoms": 0.04}, "homo_lumo_gap_eV": {"r²SCAN+rVV10": 10.91, "HSE06-D3(BJ)": 11.49}}, "the bound molecule": {"bonded_neighbours_Å": {"H172": "C164 1.09", "H195": "C191 1.10", "H198": "H199 0.74", "H199": "H198 0.74"}, "loewdin_charges_e": {"H172": 0.18, "H195": 0.18, "H198": 0.04, "H199": 0.02, "mean of all atoms": 0.04}, "gap_eV": {"r²SCAN+rVV10": 1.98, "HSE06-D3(BJ)": 2.41}, "dipole_e_Å": 0.79}}, "vibrations": {"method": "r²SCAN+rVV10, harmonic, with imaginary wavenumbers written as negative", "moving_atoms": "H2", "zero_point_energy_less_the_reactants_eV": 0.05, "wavenumbers_per_cm": [4394, 215, 198, 155, 140, 87]}, "positions_Å": "C164 2.92 15.83 20.64; H172 3.00 14.82 21.04; C191 -0.60 14.61 18.76; H195 -0.75 14.52 19.85; H198 0.55 13.12 21.90; H199 0.95 13.31 21.30"}, "reactions": [{"sort": "transfer of its hydrogen to the fragment's NtBu", "equation": "Mo(NtBu)₂(NMe₂)* + H₂ → MoH(NtBu)(NHtBu)(NMe₂)*", "reacting_bonds": {"where_the_path's_search_began": "at the grafted Mo, with the molecule's hydrogen going straight to the NtBu", "bonds_to_form": ["H199–N179", "Mo160–H198"], "bonds_to_break": ["H198–H199"]}, "outcome": "One saddle was found on the path.", "values": [{"quantity": "barrier, from the bound molecule to the highest saddle", "eV": {"r²SCAN+rVV10": 1.17, "HSE06-D3(BJ)": 1.16, "optB88-vdW": 1.28, "rev-vdW-DF2": 1.2, "ωB97M-V": 1.34}, "agreement": "The slab's 5 methods with dispersion span 0.18 eV, or 15% of r²SCAN+rVV10's value."}, {"quantity": "energy of the highest saddle, from the reactants apart", "eV": {"r²SCAN+rVV10": 1.13, "HSE06-D3(BJ)": 1.1, "optB88-vdW": 1.23, "rev-vdW-DF2": 1.16, "ωB97M-V": 1.29}, "agreement": "The slab's 5 methods with dispersion agree on the sign, and span 0.19 eV, or 17% of r²SCAN+rVV10's value."}, {"quantity": "reaction energy with all the products on the surface, from the reactants apart", "eV": {"r²SCAN+rVV10": -0.18, "HSE06-D3(BJ)": -0.28, "optB88-vdW": 0.01, "rev-vdW-DF2": -0.04, "ωB97M-V": -0.26}, "agreement": "The slab's 5 methods with dispersion lie on both sides of zero, and span 0.29 eV, or 161% of r²SCAN+rVV10's value."}], "states": [{"state": "the path's start", "is": "a minimum", "energy_eV": -0.03, "lengths_Å": {"H199–N179": 3.11, "Mo160–H198": 3.45, "H198–H199": 0.75}, "bonded_neighbours_Å": {"Mo160": "N165 1.75, N179 1.76, N190 1.95, Si105 2.62", "N179": "C176 1.45, Mo160 1.76", "H198": "H199 0.75", "H199": "H198 0.75"}, "loewdin_charges_e": {"Mo160": 1.17, "N179": -0.45, "H198": 0.02, "H199": 0.03, "mean of all atoms": 0.04}, "gap_eV": {"r²SCAN+rVV10": 1.98, "HSE06-D3(BJ)": 2.41}, "dipole_e_Å": 0.8}, {"state": "the saddle", "is": "a saddle", "energy_eV": 1.13, "lengths_Å": {"H199–N179": 1.33, "Mo160–H198": 2.03, "H198–H199": 1.06}, "angles_deg": {"H198–H199–N179": 143, "H199–H198–Mo160": 70}, "imaginary_wavenumber_per_cm": 1449, "bonded_neighbours_Å": {"Mo160": "N165 1.74, N179 1.83, N190 1.97, H199 1.94, H198 2.03, Si105 2.59", "N179": "H199 1.33, C176 1.45, Mo160 1.83", "H198": "Mo160 2.03", "H199": "N179 1.33, Mo160 1.94"}, "loewdin_charges_e": {"Mo160": 1.14, "N179": -0.48, "H198": -0.25, "H199": 0.19, "mean of all atoms": 0.04}, "gap_eV": {"r²SCAN+rVV10": 1.97, "HSE06-D3(BJ)": 2.4}, "dipole_e_Å": 0.85}, {"state": "the path's end", "is": "a minimum", "energy_eV": -0.18, "lengths_Å": {"H199–N179": 1.01, "Mo160–H198": 1.76, "H198–H199": 2.1}, "bonded_neighbours_Å": {"Mo160": "N165 1.74, N190 1.92, N179 1.99, H198 1.76, Si105 2.56", "N179": "H199 1.01, C176 1.47, Mo160 1.99", "H198": "Mo160 1.76", "H199": "N179 1.01"}, "loewdin_charges_e": {"Mo160": 1.12, "N179": -0.59, "H198": -0.2, "H199": 0.3, "mean of all atoms": 0.04}, "gap_eV": {"r²SCAN+rVV10": 1.93, "HSE06-D3(BJ)": 2.38}, "dipole_e_Å": 0.76}], "vibrations_at_its_top": {"method": "r²SCAN+rVV10, harmonic, with imaginary wavenumbers written as negative", "moving_atoms": "H2N", "zero_point_energy_less_the_reactants_eV": 0.08, "wavenumbers_per_cm": [1887, 1540, 1130, 1025, 817, 564, 459, 398, -1448]}, "positions_Å": {"the saddle": "Si105 1.94 14.21 15.08; Mo160 1.82 13.22 17.47; N165 1.85 14.64 18.48; C176 4.12 11.45 18.77; N179 3.24 12.12 17.83; N190 0.02 12.57 17.89; H198 1.82 11.74 16.09; H199 2.59 11.57 16.80", "the path's end": "Si105 1.95 14.11 15.12; Mo160 1.93 12.98 17.42; N165 2.46 14.28 18.45; C176 3.30 10.74 19.15; N179 2.96 11.34 17.85; N190 0.10 12.65 17.89; H198 2.60 12.33 15.92; H199 3.49 10.86 17.14"}}, {"sort": "transfer of its hydrogen to the fragment's NMe₂", "equation": "Mo(NtBu)₂(NMe₂)* + H₂ → MoH(NtBu)₂* + HNMe₂", "reacting_bonds": {"where_the_path's_search_began": "at the grafted Mo, with the molecule's hydrogen going straight to the NMe₂", "bonds_to_form": ["H199–N190", "Mo160–H198"], "bonds_to_break": ["H198–H199"], "bonds_free_to_break_or_stay": ["Mo160–N190"]}, "outcome": "One saddle was found on the path.", "values": [{"quantity": "barrier, from the bound molecule to the highest saddle", "eV": {"r²SCAN+rVV10": 1.56, "HSE06-D3(BJ)": 1.55, "optB88-vdW": 1.66, "rev-vdW-DF2": 1.6, "ωB97M-V": 1.64}, "agreement": "The slab's 5 methods with dispersion span 0.11 eV, or 7% of r²SCAN+rVV10's value."}, {"quantity": "energy of the highest saddle, from the reactants apart", "eV": {"r²SCAN+rVV10": 1.52, "HSE06-D3(BJ)": 1.49, "optB88-vdW": 1.6, "rev-vdW-DF2": 1.56, "ωB97M-V": 1.59}, "agreement": "The slab's 5 methods with dispersion agree on the sign, and span 0.11 eV, or 7% of r²SCAN+rVV10's value."}, {"quantity": "reaction energy with all the products on the surface, from the reactants apart", "eV": {"r²SCAN+rVV10": 0.17, "HSE06-D3(BJ)": 0.04, "optB88-vdW": 0.28, "rev-vdW-DF2": 0.27, "ωB97M-V": -0.04}, "agreement": "The slab's 5 methods with dispersion disagree on the sign, and span 0.32 eV, or 188% of r²SCAN+rVV10's value."}, {"quantity": "reaction energy with the by-product in the gas, from the reactants apart", "eV": {"r²SCAN+rVV10": 0.86, "HSE06-D3(BJ)": 0.73, "optB88-vdW": 1.02, "rev-vdW-DF2": 0.91, "ωB97M-V": 0.75}, "agreement": "The slab's 5 methods with dispersion agree on the sign, and span 0.29 eV, or 34% of r²SCAN+rVV10's value."}, {"quantity": "desorption energy of the by-product, which includes the surface's relaxation afterwards, with no barrier searched for", "eV": {"r²SCAN+rVV10": 0.69, "HSE06-D3(BJ)": 0.68, "optB88-vdW": 0.74, "rev-vdW-DF2": 0.64, "ωB97M-V": 0.8}, "agreement": "The slab's 5 methods with dispersion agree on the sign, and span 0.16 eV, or 23% of r²SCAN+rVV10's value."}], "states": [{"state": "the saddle", "is": "a saddle", "energy_eV": 1.52, "lengths_Å": {"H199–N190": 1.47, "Mo160–H198": 1.94, "H198–H199": 0.93, "Mo160–N190": 2.13}, "angles_deg": {"H198–H199–N190": 149, "Mo160–N190–H199": 60, "H199–H198–Mo160": 74, "N190–Mo160–H198": 70}, "imaginary_wavenumber_per_cm": 1197, "bonded_neighbours_Å": {"Mo160": "N179 1.75, N165 1.75, N190 2.13, H199 1.90, H198 1.94, Si105 2.70", "N190": "C189 1.45, C191 1.45, Mo160 2.13", "H198": "H199 0.93, Mo160 1.94", "H199": "H198 0.93, Mo160 1.90"}, "loewdin_charges_e": {"Mo160": 1.16, "N190": -0.43, "H198": -0.11, "H199": 0.18, "mean of all atoms": 0.04}, "gap_eV": {"r²SCAN+rVV10": 1.93, "HSE06-D3(BJ)": 2.4}, "dipole_e_Å": 0.87}, {"state": "the path's end", "is": "a minimum", "energy_eV": 0.17, "lengths_Å": {"H199–N190": 1.01, "Mo160–H198": 1.71, "H198–H199": 2.05, "Mo160–N190": 2.3}, "bonded_neighbours_Å": {"Mo160": "H198 1.71, N179 1.74, N165 1.75, N190 2.30, Si105 2.77", "N190": "H199 1.01, C189 1.47, C191 1.47, Mo160 2.30", "H198": "Mo160 1.71", "H199": "N190 1.01"}, "loewdin_charges_e": {"Mo160": 1.04, "N190": -0.34, "H198": -0.2, "H199": 0.34, "mean of all atoms": 0.04}, "gap_eV": {"r²SCAN+rVV10": 1.97, "HSE06-D3(BJ)": 2.4}, "dipole_e_Å": 0.85}, {"state": "the surface after the step", "is": "a minimum", "lengths_Å": {"Mo160–H198": 1.73}, "bonded_neighbours_Å": {"Mo160": "H198 1.73, N165 1.74, N179 1.74, Si105 2.53", "H198": "Mo160 1.73"}, "loewdin_charges_e": {"Mo160": 1.01, "H198": -0.24, "mean of all atoms": 0.04}, "gap_eV": {"r²SCAN+rVV10": 1.92, "HSE06-D3(BJ)": 2.37}, "band_edges_from_the_vacuum_eV": {"r²SCAN+rVV10": {"highest_filled": -5.03, "lowest_empty": -3.11}, "HSE06-D3(BJ)": {"highest_filled": -5.29, "lowest_empty": -2.92}}, "dipole_e_Å": 0.53}]}], "rates": {"about": "Rates are by transition-state theory, from each named method's energies on r²SCAN+rVV10's structures, with a value for each temperature. The spread is the range of the methods' logarithms. rev-vdW-DF2 and optB88-vdW are close kin, so their agreement shows little. Gases are ideal, with their translation, rigid rotation, symmetry number and spin. Calculated vibrations are r²SCAN+rVV10's harmonic ones, of the whole molecule and of the surface's light atoms that it engages. A small imaginary one counts as real, and any under 50 cm⁻¹ is raised to that. Every site is taken to cover 0.2 nm², to match the calculated one, to ignore its neighbours and to trap each molecule that strikes it while it's empty. Desorption follows from that by detailed balance. “At once” marks a constant over kT/h, about 10¹³ s⁻¹, where this theory fails and no spread is given. A reaction's rate is how fast an unreacted site is converted for good, if that were its only reaction. A product can fall back until its by-product leaves, or until a further step uses it up, which is assumed to take a second. Only the time that a site spends unreacted is counted, so a rate can exceed that step's. The rate includes the wait for a molecule, so it can't exceed the collisions, and methods that all reach that limit may still differ on the barrier. Tunnelling, other conformers and a weakly bound molecule's free gliding are left out, so the spread isn't the whole error. These are single steps on an ideal face, and not rates of growth.", "celsius": [150, 250, 350, 450], "gas_pressure_Pa": 10, "log10_collisions_with_a_site_per_second": [5.3, 5.2, 5.2, 5.1], "the_whole_molecule": {"vibrations": "calculated", "entropy_of_adsorption_J_per_mol_K_at_250_C_and_1_bar": -68, "desorption": {"log10_rate_constant_per_second": {"r²SCAN+rVV10": ["at once", "at once", 13.0, 12.9], "rev-vdW-DF2": ["at once", "at once", 13.0, 12.9], "optB88-vdW": ["at once", 13.0, 12.9, 12.8], "HSE06-D3(BJ)": ["at once", 12.9, 12.8, 12.8], "ωB97M-V": ["at once", 12.9, 12.9, 12.8], "spread": [null, null, 0.2, 0.1]}}, "log10_share_of_sites_taken_if_it_did_not_react": {"r²SCAN+rVV10": [-8.0, -7.9, -7.8, -7.8], "rev-vdW-DF2": [-7.9, -7.9, -7.8, -7.8], "optB88-vdW": [-7.8, -7.8, -7.7, -7.7], "HSE06-D3(BJ)": [-7.7, -7.7, -7.7, -7.6], "ωB97M-V": [-7.7, -7.7, -7.7, -7.6], "spread": [0.3, 0.2, 0.1, 0.2]}}, "reactions": [{"equation": "Mo(NtBu)₂(NMe₂)* + H₂ → MoH(NtBu)(NHtBu)(NMe₂)*", "note": "By r²SCAN+rVV10 at 250 °C its product mostly falls back, so its rate rests on the assumed further step, and would be higher if that is quicker.", "vibrations": "calculated", "over_its_transition_state_from_the_bound_molecule": {"log10_prefactor_per_second_at_250_C": 10.0, "arrhenius_activation_energy_eV_at_250_C": {"r²SCAN+rVV10": 1.12, "rev-vdW-DF2": 1.15, "optB88-vdW": 1.23, "HSE06-D3(BJ)": 1.11, "ωB97M-V": 1.29}, "log10_rate_constant_per_second": {"r²SCAN+rVV10": [-3.3, -0.7, 1.0, 2.2], "rev-vdW-DF2": [-3.6, -1.0, 0.8, 2.0], "optB88-vdW": [-4.6, -1.8, 0.1, 1.5], "HSE06-D3(BJ)": [-3.1, -0.6, 1.1, 2.3], "ωB97M-V": [-5.3, -2.4, -0.4, 1.0], "spread": [2.2, 1.8, 1.5, 1.3]}}, "log10_reverse_rate_constant_per_second": {"r²SCAN+rVV10": [-1.0, 1.7, 3.6, 4.9], "rev-vdW-DF2": [0.4, 2.9, 4.5, 5.7], "optB88-vdW": [0.2, 2.7, 4.4, 5.6], "HSE06-D3(BJ)": [-1.8, 1.1, 3.0, 4.4], "ωB97M-V": [-3.7, -0.5, 1.7, 3.3], "spread": [4.1, 3.4, 2.8, 2.4]}, "log10_rate_of_first_reaching_its_product_per_site_per_second": {"r²SCAN+rVV10": [-11.3, -8.6, -6.8, -5.6], "rev-vdW-DF2": [-11.6, -8.9, -7.1, -5.7], "optB88-vdW": [-12.3, -9.5, -7.6, -6.2], "HSE06-D3(BJ)": [-10.9, -8.3, -6.6, -5.3], "ωB97M-V": [-13.0, -10.1, -8.1, -6.6], "spread": [2.1, 1.8, 1.5, 1.3]}, "log10_rate_per_site_per_second_if_it_were_the_only_reaction": {"r²SCAN+rVV10": [-11.3, -10.4, -10.4, -10.5], "rev-vdW-DF2": [-12.1, -11.7, -11.6, -11.5], "optB88-vdW": [-12.7, -12.2, -11.9, -11.8], "HSE06-D3(BJ)": [-10.9, -9.4, -9.6, -9.8], "ωB97M-V": [-13.0, -10.2, -9.8, -9.9], "spread": [2.1, 2.8, 2.3, 2.0]}}, {"equation": "Mo(NtBu)₂(NMe₂)* + H₂ → MoH(NtBu)₂* + HNMe₂", "vibrations": "calculated", "over_its_transition_state_from_the_bound_molecule": {"log10_prefactor_per_second_at_250_C": 10.0, "arrhenius_activation_energy_eV_at_250_C": {"r²SCAN+rVV10": 1.53, "rev-vdW-DF2": 1.57, "optB88-vdW": 1.62, "HSE06-D3(BJ)": 1.52, "ωB97M-V": 1.61}, "log10_rate_constant_per_second": {"r²SCAN+rVV10": [-8.3, -4.8, -2.4, -0.7], "rev-vdW-DF2": [-8.7, -5.1, -2.7, -1.0], "optB88-vdW": [-9.4, -5.7, -3.2, -1.4], "HSE06-D3(BJ)": [-8.1, -4.7, -2.3, -0.6], "ωB97M-V": [-9.3, -5.6, -3.1, -1.3], "spread": [1.3, 1.0, 0.9, 0.8]}}, "log10_reverse_rate_constant_per_second": {"r²SCAN+rVV10": [-0.6, 2.1, 4.0, 5.3], "rev-vdW-DF2": [0.1, 2.7, 4.5, 5.7], "optB88-vdW": [-0.2, 2.5, 4.3, 5.6], "HSE06-D3(BJ)": [-1.7, 1.2, 3.2, 4.6], "ωB97M-V": [-3.9, -0.5, 1.7, 3.4], "spread": [4.0, 3.2, 2.8, 2.3]}, "desorption_of_its_by_product": {"log10_prefactor_per_second_at_250_C": 17.7, "arrhenius_activation_energy_eV_at_250_C": {"r²SCAN+rVV10": 0.53, "rev-vdW-DF2": 0.48, "optB88-vdW": 0.58, "HSE06-D3(BJ)": 0.53, "ωB97M-V": 0.64}, "log10_rate_constant_per_second": {"r²SCAN+rVV10": [11.3, 12.5, "at once", "at once"], "rev-vdW-DF2": [11.9, 13.0, "at once", "at once"], "optB88-vdW": [10.7, 12.1, 12.9, "at once"], "HSE06-D3(BJ)": [11.4, 12.6, "at once", "at once"], "ωB97M-V": [10.0, 11.5, 12.5, 13.2], "spread": [1.9, 1.5, null, null]}}, "log10_chance_that_a_colliding_molecule_reacts_before_it_leaves": {"r²SCAN+rVV10": [-21.5, -17.9, -15.4, -13.6], "rev-vdW-DF2": [-21.9, -18.2, -15.7, -13.9], "optB88-vdW": [-22.4, -18.6, -16.1, -14.2], "HSE06-D3(BJ)": [-21.1, -17.6, -15.2, -13.4], "ωB97M-V": [-22.3, -18.5, -15.9, -14.1], "spread": [1.3, 1.0, 0.9, 0.8]}, "log10_rate_per_site_per_second_if_it_were_the_only_reaction": {"r²SCAN+rVV10": [-16.2, -12.7, -10.2, -8.5], "rev-vdW-DF2": [-16.7, -13.0, -10.6, -8.8], "optB88-vdW": [-17.2, -13.4, -10.9, -9.1], "HSE06-D3(BJ)": [-15.8, -12.4, -10.0, -8.3], "ωB97M-V": [-17.0, -13.3, -10.8, -9.0], "spread": [1.4, 1.0, 0.9, 0.8]}}]}, "run_times": ["r²SCAN+rVV10 relaxation, with the learned potential PET-MAD choosing the steps, 9 runs (189 to 199 atoms): 123 to 447 s each on 16 vCPUs (AMD EPYC, Intel Xeon).", "r²SCAN+rVV10 single point, with a search for lower electronic states, 15 runs (189 to 199 atoms): 295 to 1,013 s each on 16 vCPUs (AMD EPYC, Intel Xeon).", "r²SCAN+rVV10 relaxation of a molecule in the DFT code, with the learned potential PET-MAD choosing the steps, 2 runs (2 to 10 atoms): 15 to 23 s each on 8 vCPUs (AMD EPYC, Intel Xeon).", "r²SCAN+rVV10 single point of a molecule in the DFT code, with a search for lower electronic states, 2 runs (2 to 10 atoms): 15 to 29 s each on 8 vCPUs (AMD EPYC, Intel Xeon).", "search for the step's paths with the learned potential PET-MAD and D3(BJ), 2 runs (199 atoms): 1,764 to 4,248 s each on 16 vCPUs (AMD EPYC, Intel Xeon).", "first guesses at the step's saddles with the learned potential PET-MAD and D3(BJ), 2 runs (199 atoms): 572 to 580 s each on 16 vCPUs (AMD EPYC, Intel Xeon).", "searches for saddles and their ends with a learned potential, and not DFT, 6 runs (199 atoms): 11 to 145 s each on one shared H100.", "turning groups about their bonds, with no energies, 2 runs: 4 s each on 4 vCPUs (AMD EPYC).", "checks of the proposed structures with the learned potential PET-MAD and D3(BJ), 2 runs (199 atoms): 234 to 283 s each on 8 vCPUs (Intel Xeon).", "r²SCAN+rVV10 search for saddles and their ends in the DFT code, with the learned potential PET-MAD choosing the steps, 2 runs (199 atoms): 2,127 to 4,501 s each on 32 vCPUs (AMD EPYC, Intel Xeon).", "anneals by molecular dynamics, and relaxations with a learned potential, and not DFT, 2 runs (189 to 199 atoms): 31 to 65 s each on one shared H100.", "rev-vdW-DF2 single point of a molecule in the DFT code, with a search for lower electronic states, 2 runs (2 to 10 atoms): 9 to 16 s each on 8 vCPUs (AMD EPYC, Intel Xeon).", "optB88-vdW single point of a molecule in the DFT code, with a search for lower electronic states, 2 runs (2 to 10 atoms): 10 to 17 s each on 8 vCPUs (AMD EPYC).", "HSE06-D3(BJ) single point of a molecule in the DFT code, with a search for lower electronic states, 2 runs (2 to 10 atoms): 16 to 19 s each on 8 vCPUs (AMD EPYC, Intel Xeon).", "ωB97M-V single point of a molecule in the DFT code, with a search for lower electronic states, 2 runs (2 to 10 atoms): 22 to 45 s each on 8 vCPUs (AMD EPYC).", "rev-vdW-DF2 single point, with a search for lower electronic states (197 atoms): 172 s on 16 vCPUs (AMD EPYC).", "optB88-vdW single point, with a search for lower electronic states (197 atoms): 239 s on 16 vCPUs (Intel Xeon).", "a run of the DFT code that needed more memory, 6 runs (189 to 199 atoms): 282 to 1,176 s each on 16 vCPUs (AMD EPYC, Intel Xeon).", "HSE06-D3(BJ) single point, with a search for lower electronic states (197 atoms): 715 s on 32 vCPUs (AMD EPYC).", "ωB97M-V single point, with a search for lower electronic states (197 atoms): 4,998 s on 32 vCPUs (AMD EPYC).", "rev-vdW-DF2 single points on 3 structures in the DFT code, with a search for lower electronic states (199 atoms): 691 s on 16 vCPUs (Intel Xeon).", "optB88-vdW single points on 3 structures in the DFT code, with a search for lower electronic states (199 atoms): 1,059 s on 16 vCPUs (Intel Xeon).", "HSE06-D3(BJ) single points on 3 structures in the DFT code, with a search for lower electronic states (199 atoms): 2,016 s on 32 vCPUs (AMD EPYC).", "a run of the DFT code that needed more memory, 2 runs (199 atoms): 1,733 to 8,776 s each on 32 vCPUs (AMD EPYC).", "a run of the DFT code that needed more memory, 2 runs (199 atoms): 1,716 to 6,343 s each on 60 vCPUs (AMD EPYC).", "ωB97M-V single points on 3 structures in the DFT code, with a search for lower electronic states (199 atoms): 20,344 s on 32 vCPUs (AMD EPYC).", "rev-vdW-DF2 single points on 4 structures in the DFT code, with a search for lower electronic states (199 atoms): 846 s on 16 vCPUs (Intel Xeon).", "optB88-vdW single points on 4 structures in the DFT code, with a search for lower electronic states (199 atoms): 526 s on 16 vCPUs (AMD EPYC).", "HSE06-D3(BJ) single points on 4 structures in the DFT code, with a search for lower electronic states (199 atoms): 2,454 s on 32 vCPUs (AMD EPYC).", "ωB97M-V single points on 4 structures in the DFT code, with a search for lower electronic states (199 atoms): 28,574 s on 32 vCPUs (AMD EPYC).", "r²SCAN+rVV10 force constants by finite differences in the DFT code, 9 runs (189 to 199 atoms): 212 to 3,968 s each on 16 vCPUs (AMD EPYC, Intel Xeon).", "r²SCAN+rVV10 force constants by finite differences in the DFT code, 2 runs (2 to 10 atoms): 29 to 209 s each on 8 vCPUs (AMD EPYC, Intel Xeon)."]}